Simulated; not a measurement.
{"formula": "CaSF", "space_group": "Cmce", "property": "band gap under pressure", "method": {"name": "r²SCAN, from cells of slightly less and more volume with the shape and atoms relaxed, at 0 K", "program": "dft", "known_error": "In our tests of r²SCAN on nine mostly stiff crystals without moments, the gap's dE/d ln V was on average 1.0 eV from the measured one and its dE/dP 7 meV per GPa, though a soft crystal's error per GPa can be many times that."}, "notes": ["The remaining notes are on the crystal's structure and ground state.", "The gap in r²SCAN is typically 20 to 30% too narrow, by our tests."], "caution": "Some of these results are doubtful; see the notes after them.", "values": {"gap_slope_with_pressure_meV_per_GPa": -9.2, "gap_slope_with_log_volume_eV": 0.64, "least_direct_gap_slope_with_log_volume_eV": -0.61, "hydrostatic_bulk_modulus_GPa": 70.1}, "structure": {"cell": {"a": 12.384, "b": 5.78, "c": 5.768}, "sites": [["Ca", "8d", 0.1505, 0, 0], ["S", "8f", 0, 0.1282, 0.3715], ["F", "8e", 0.25, 0.2635, 0.25]], "relaxed_in": "r²SCAN", "starting_structure": "a calculated one from the Alexandria database"}, "ground_state": {"method": "r²SCAN", "program": "dft", "energy_above_hull_meV_per_atom": 52, "band_gap_eV": 1.73, "magnetic_order": "none"}, "notes_on_the_results": {"notes": ["With 2% less and more volume (steps of 0.02 in ln V), and the shape and atoms relaxed, the pressure changes by +1.47 and −1.34 GPa, which is a bulk modulus of 70.1 GPa. Each 1% of volume changes a by 0.40%, b by 0.31% and c by 0.29%.", "The r²SCAN gap changes by −13 meV when squeezed and by +13 meV when stretched, so dE/d ln V is 0.64 eV and dE/dP is −9.2 meV per GPa.", "The least direct gap changes by +12 meV when squeezed and by −12 meV when stretched, so its dE/d ln V is −0.61 eV and its dE/dP is 8.7 meV per GPa.", "A slope of under 1 eV in the volume is within the method's error, so even its sign is unsure."]}, "run_times": {"this_property": ["r²SCAN relaxation in a fixed cell, 6 runs (12 atoms, 200 k-points): from 7 s (1 step) to 13 s (3 steps) on 16 vCPUs (AMD EPYC), summing to 59 s.", "r²SCAN single point with band energies, 3 runs (12 atoms, 48 k-points, bands at 38 k-points): 9 to 15 s each on 4 vCPUs (AMD EPYC), summing to 37 s.", "Together these used 18 vCPU-minutes."]}}